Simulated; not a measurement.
{"formula": "EuCuBi", "space_group": "P6_3/mmc", "property": "electric field gradients and quadrupole couplings", "method": {"name": "r²SCAN+rVV10", "program": "dft", "known_error": "In our tests on 74 crystals, none a known magnet or with a U, 83 quadrupole couplings lay typically 10% from the measured ones, but small ones can be far off, and in four salts with nearly degenerate d orbitals Fe's Mössbauer splittings were mostly 1.6 to 3 times too large."}, "notes": ["The gradients are for atoms at rest. Vzz is the tensor's principal value of largest size. A coupling is the size of eQVzz/h, for the isotope's tabulated quadrupole moment Q (Stone, IAEA, INDC(NDS)-0833, 2021, and for Bi arXiv:2503.19488). The gradients are calculated with harder PAW data than usual, which can change the gradients at elements other than Bi by about a tenth.", "Spin–orbit coupling is left out, which can move the gradients at and beside Eu and Bi. In our tests it moved some heavy elements' by next to nothing, and Bi's in Bi₂Se₃ by over half.", "We haven't compared a gradient at Eu with measurement, so the known error doesn't cover it.", "The gradients are those of the magnetic state, whose order, uneven filling of the orbitals or slight distortion can give a site a gradient or an asymmetry that the structure's symmetry forbids. Where it makes a site's atoms differ, the largest is given. An NQR line leaves out the hyperfine field of that order, which would split it.", "The remaining notes are on the crystal's structure and ground state.", "r²SCAN puts Eu's filled 4f levels too high, which narrows the gap of a compound of divalent Eu or closes it, and its volume can be 5% too small."], "caution": "Some of these results are doubtful; see the notes after them.", "structure": {"cell": {"a": 4.582, "c": 8.433}, "sites": [["Eu", "2a", 0, 0, 0], ["Cu", "2c", "1/3", "2/3", 0.25], ["Bi", "2d", "1/3", "2/3", 0.75]], "relaxed_in": "r²SCAN+rVV10", "starting_structure": "a calculated one from the Materials Project"}, "values": {"sites": {"Eu": {"Vzz_1e21_V_per_m2": -0.3, "asymmetry": 0.0, "isotope": "151Eu", "quadrupole_coupling_size_MHz": 6.58, "highest_NQR_line_MHz": 1.97}, "Cu": {"Vzz_1e21_V_per_m2": 5.5, "asymmetry": 0.0, "isotope": "63Cu", "quadrupole_coupling_size_MHz": 29.3, "highest_NQR_line_MHz": 14.6}, "Bi": {"Vzz_1e21_V_per_m2": -21.2, "asymmetry": 0.0, "Vzz_axis": "along c", "isotope": "209Bi", "quadrupole_coupling_size_MHz": 217, "highest_NQR_line_MHz": 36.1}}}, "ground_state": {"method": "r²SCAN+rVV10", "program": "dft", "energy_above_hull_meV_per_atom": 53, "magnetic_order": "ferromagnetic"}, "notes_on_the_results": {"notes": ["By Löwdin's projections, Bi's p orbital along the axis of Vzz holds 1.39 electrons, and the two across it 1.28 each on average. These counts move charge from anions to cations, so they compare only between sites with like neighbours, and to about 0.03 electron. So small an imbalance says little about the gradient.", "At Eu and Cu, a coarser mesh of k-points may change the gradient by up to a quarter, or by 0.04 × 10²¹ V/m² where it is small.", "The remaining notes are on the crystal's structure and ground state.", "Spin–orbit coupling takes the ground state's density of states at the Fermi level from 0.17 to 0.32 per eV per atom.", "r²SCAN+rVV10 can choose the wrong magnetic order in a metal."]}, "run_times": {"this_property": ["r²SCAN+rVV10 single point with electric field gradients, 2 runs (6 atoms, spin-polarised, 800 eV cutoff): 2.2 min (1,568 k-points) and 3.1 min (3,240 k-points) on 16 vCPUs.", "r²SCAN+rVV10 single point (6 atoms, 726 k-points, spin-polarised): 95 s on 4 vCPUs (AMD EPYC).", "Together these used 91 vCPU-minutes."]}}